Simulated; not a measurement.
{"formula": "RuPSe", "space_group": "P2_1/c", "property": "Seebeck coefficient against doping and temperature", "of": {"carriers": "electrons"}, "method": {"name": "Boltzmann equation at a constant relaxation time, on HSE06's bands with spin–orbit coupling, as our own script fitted them to its levels and r²SCAN's", "program": "The DFT code and BoltzTraP2 26.3.1", "known_error": "In our tests on 16 doped crystals with gaps under 1 eV in r²SCAN, it missed 66 measured coefficients by 20 μV/K in the median, and nine in ten by under 70."}, "notes": ["BoltzTraP2 interpolated the bands from 428 k-points that symmetry leaves distinct, and misses further points near the edges by about 1 meV.", "Each mass is that of one parabolic band with as many electrons and the same conductivity or Seebeck coefficient. Those are of the electrons alone, and count the undoped crystal's own among them.", "The values without an axis are for grains of all orientations side by side. In so low a symmetry the axes are the conductivity's principal ones, which are found anew at each doping and temperature.", "While one sign of carrier conducts, the coefficient depends on how the relaxation time changes with energy, and not on its length. The second set of values has scattering in proportion to the density of states, which in doped crystals missed measurements by more, nearly always falling short, and sometimes had the wrong sign.", "Doping only moves the Fermi level in the static crystal's bands, which is crude at 10²¹ per cm³. Phonon drag and polarons are left out, and whether the crystal can be so doped or so heated isn't calculated."], "caution": "Some of these results are doubtful; see the notes after them.", "values": {"net_doping_per_cm3": [1e+18, 1e+19, 1e+20, 1e+21], "seebeck_coefficient_microvolt_per_K": {"300 K": [-562, -365, -178, -53], "600 K": [-650, -457, -264, -107], "900 K": [-88, -491, -325, -156]}, "seebeck_coefficient_with_scattering_by_density_of_states_microvolt_per_K": {"300 K": [-513, -316, -136, -22], "600 K": [-585, -401, -208, -46], "900 K": [214, -381, -256, -82]}, "seebeck_coefficient_by_axis_microvolt_per_K": {"best conducting": {"300 K": [-557, -360, -172, -50], "600 K": [-643, -448, -255, -106], "900 K": [-92, -492, -320, -161]}, "second": {"300 K": [-580, -382, -193, -51], "600 K": [-664, -476, -280, -104], "900 K": [-177, -490, -334, -140]}, "third": {"300 K": [-570, -373, -188, -70], "600 K": [-666, -476, -283, -118], "900 K": [49, -489, -337, -155]}}, "conductivity_over_relaxation_time_1e18_per_ohm_m_s": {"300 K": [0.022, 0.22, 2.2, 19], "600 K": [0.02, 0.2, 2.0, 17], "900 K": [0.055, 0.19, 1.8, 16]}, "conductivity_over_relaxation_time_by_axis_1e18_per_ohm_m_s": {"best conducting": {"300 K": [0.048, 0.48, 4.6, 35], "600 K": [0.042, 0.41, 4.0, 33], "900 K": [0.1, 0.36, 3.5, 30]}, "second": {"300 K": [0.012, 0.12, 1.2, 12], "600 K": [0.012, 0.12, 1.2, 11], "900 K": [0.036, 0.12, 1.2, 10]}, "third": {"300 K": [0.0074, 0.074, 0.74, 8.2], "600 K": [0.0076, 0.076, 0.76, 7.8], "900 K": [0.027, 0.076, 0.73, 6.9]}}, "undoped_seebeck_coefficient_microvolt_per_K": {"600 K": 233, "900 K": 161}, "undoped_seebeck_coefficient_with_scattering_by_density_of_states_microvolt_per_K": {"600 K": 526, "900 K": 360}, "undoped_seebeck_coefficient_by_axis_microvolt_per_K": {"best conducting": {"600 K": 304, "900 K": 188}, "second": {"600 K": -128, "900 K": -36}, "third": {"600 K": 396, "900 K": 282}}, "undoped_conductivity_over_relaxation_time_1e18_per_ohm_m_s": {"600 K": 0.0023, "900 K": 0.058}, "undoped_conductivity_over_relaxation_time_by_axis_1e18_per_ohm_m_s": {"best conducting": {"600 K": 0.0044, "900 K": 0.11}, "second": {"600 K": 0.0014, "900 K": 0.034}, "third": {"600 K": 0.0012, "900 K": 0.031}}, "undoped_carriers_of_each_sign_per_cm3": {"600 K": 3.9e+16, "900 K": 1.1e+18}, "fermi_level_above_the_conduction_band_bottom_eV": {"300 K": [-0.11, -0.04, 0.03, 0.19], "600 K": [-0.27, -0.15, -0.02, 0.17], "900 K": [-0.41, -0.28, -0.09, 0.14]}, "conductivity_mass_in_electron_masses": {"300 K": [1.3, 1.3, 1.3, 1.5], "600 K": [1.4, 1.4, 1.4, 1.6], "900 K": [1.6, 1.6, 1.6, 1.8]}, "seebeck_mass_in_electron_masses": {"300 K": [1.7, 1.7, 1.7, 1.8], "600 K": [1.7, 1.8, 1.8, 2.0], "900 K": [1.9, 1.9, 1.9, 2.2]}, "highest_power_factor_over_relaxation_time_1e10_W_per_m_K2_s": {"300 K": 7.2, "600 K": 20, "900 K": 39}, "doping_at_that_power_factor_per_cm3": {"300 K": 2e+20, "600 K": 1e+21, "900 K": 1e+21}, "seebeck_coefficient_at_that_power_factor_microvolt_per_K": {"300 K": -142, "600 K": -107, "900 K": -156}, "gap_of_these_bands_eV": 0.81}, "structure": {"cell": {"a": 5.937, "b": 5.948, "c": 6.016, "beta": 112.01}, "sites": [["Ru", "4e", 0.2355, 0.0098, 0.2102], ["P", "4e", 0.3553, 0.1282, 0.6203], ["Se", "4e", 0.1657, 0.6234, 0.308]], "relaxed_in": "r²SCAN", "starting_structure": "a calculated one from the Materials Project"}, "ground_state": {"method": "r²SCAN", "program": "dft", "energy_above_hull_meV_per_atom": 157, "magnetic_order": "none"}, "notes_on_the_results": {"notes": ["The bands are r²SCAN's, corrected by a fit to HSE06's own levels at 40 k-points. Near the edges the fit misses a point that is left out of it by about 5 meV, on average.", "The bands have a gap of 0.81 eV, against a gap of 0.34 eV in r²SCAN with spin–orbit coupling. HSE06 was made self-consistent on a thin k-mesh, which can widen a narrow gap by about 0.05 eV.", "Within 0.3 eV of their bottom, the conduction bands have minima at Γ (one valley).", "The undoped crystal's own electrons and holes change the coefficient by 10 μV/K or more up to 10¹⁹ per cm³ at 900 K, and the second set's often at heavier doping and lower temperature too. Those values hang on the gap, and on giving electrons and holes the same relaxation time.", "The undoped values hang on the gap, and the coefficient above all on the assumption that electrons and holes have the same relaxation time. At 600 K they hold only for a perfect crystal, since a real one's defects can outnumber so few carriers. At 300 K the gap is too wide for the sums to give them.", "The highest power factor is sought among the dopings of 10¹⁷ to 10²¹ per cm³ that give the coefficient the carriers' own sign, and leave the Fermi level within 0.5 eV of the gap. At 600 and 900 K it is still rising at one of those limits.", "The remaining notes are on the crystal's structure and ground state.", "The crystal lies 157 meV per atom above another structure of this formula, one from our own calculations in space group P2_1/c too but with its atoms arranged differently.", "In r²SCAN, a gap as narrow as this crystal's is often half the real one, or less."]}, "run_times": {"this_property": ["r²SCAN+SOC single point with band energies, 9 runs (12 atoms, 96 k-points): from 16 s (bands at 10 k-points) to 44 s (bands at 96 k-points) on 16 vCPUs (AMD EPYC), summing to 4.3 min.", "Gaussian-process model of a hybrid's correction to the bands, 3 runs: 1 to 2 s each on 4 vCPUs (AMD EPYC), summing to 5 s.", "HSE06+SOC single point with band energies, 3 runs (12 atoms, 3×3×3 k-mesh, light settings): from 2.3 min to 2.3 min (both of those: bands at 9 k-points) on 16 vCPUs (AMD EPYC), summing to 7.0 min.", "BoltzTraP2, band interpolation and Boltzmann transport (12 atoms, 9 bands, 428 irreducible k-points): 6 s on 4 vCPUs (AMD EPYC).", "BoltzTraP2, band interpolation and search for valleys (12 atoms, 9 bands, 428 irreducible k-points): 4 s on 4 vCPUs (AMD EPYC).", "Together these used 3.0 vCPU-hours."]}}